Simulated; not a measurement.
{"formula": "SrIr2Al3", "space_group": "Cmcm", "property": "plasma frequency and Fermi velocity", "method": {"name": "r²SCAN", "program": "The DFT code and BoltzTraP2 26.3.1", "known_error": "In our tests on 28 metals, its plasma frequencies missed the measured ones by 13% in the median and were mostly too high, most of all in the magnets Fe and FeSn, at 1.7 and 2.6 times the measured."}, "notes": ["BoltzTraP2 interpolated the bands from 1053 irreducible k-points. The sums over the Fermi surface are at 300 K, without spin–orbit coupling. The plasma frequency is Drude's, unscreened. All electrons are taken to have one mean free path λ, which isn't calculated. Correlations that make electrons heavier are left out."], "values": {"plasma_frequency_eV": 3.39, "rms_fermi_velocity_1e5_m_per_s": 4.67, "resistivity_times_mean_free_path_1e-16_ohm_m2": 21.9, "lowest_plasma_frequency_eV": 3.33, "highest_plasma_frequency_eV": 3.43, "resistivity_times_mean_free_path_along_best_axis_1e-16_ohm_m2": 20.2, "resistivity_times_mean_free_path_along_worst_axis_1e-16_ohm_m2": 23.2}, "structure": {"cell": {"a": 10.333, "b": 7.848, "c": 5.616}, "sites": [["Sr", "4c", 0, 0.1532, 0.25], ["Ir", "8e", 0.3022, 0, 0], ["Al", "4c", 0, 0.5606, 0.25], ["Al", "8g", 0.1997, 0.7763, 0.25]], "relaxed_in": "r²SCAN", "starting_structure": "a calculated one from the Alexandria database"}, "ground_state": {"method": "r²SCAN", "program": "dft", "energy_above_hull_meV_per_atom": 4, "magnetic_order": "none"}, "notes_on_the_results": {"notes": ["The plasma frequency is 3.43 eV along b, 3.42 along c and 3.33 along a, with a root mean square of 3.39. On their own k-mesh, these sums have 0.38 states per eV and atom at the Fermi level.", "The resistivity times λ is 20.2 × 10⁻¹⁶ Ω m² along b, 22.5 along c and 23.2 along a, with a harmonic mean of 21.9."]}, "run_times": {"this_property": ["r²SCAN single point with band energies, 7 runs (12 atoms, 192 k-points): from 9 s (bands at 64 k-points) to 28 s (bands at 1,053 k-points) on 16 vCPUs (AMD EPYC), summing to 2.2 min.", "BoltzTraP2, band interpolation and Boltzmann transport, 4 runs (12 atoms, 6 bands): from 5 s (64 irreducible k-points) to 9 s (1,053 irreducible k-points) on 4 vCPUs (Intel Xeon), summing to 27 s.", "Together these used 37 vCPU-minutes."]}}